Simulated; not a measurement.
{"formula": "CaCoO3", "space_group": "C2/c", "property": "orbital make-up of the electronic states", "method": {"name": "r²SCAN+U (U = 2.3 eV on Co), with Löwdin's projections of the states", "program": "our DFT code", "known_error": "In our tests on eleven compounds of Cr to Ni, VASP's U, which acts on other orbitals than our DFT code's, gave the d states 1 to 9 points more of the valence edge, in one made the lowest empty state another band's, and moved the d states' centre up by up to 0.4 eV and the anion's p down by up to 0.6 in the five where those were compared, while another choice of orbitals often changes a share by 10 to 60% of itself."}, "notes": ["Our DFT code projects the states on free atoms' orbitals, made orthogonal by Löwdin's method, and our own script averages over energy, so counts and shares are approximate.", "A shell's centre is the mean energy of the middle 80% of its filled states, over all its element's atoms, and its marks are the means around their 10% and 90% points. Its count includes its share of the bonds, so a formally empty shell has one too.", "What a shell has below the lowest energy that is counted, as in the 2s bands of N, O and F, is left out, so its count can be short.", "Energies are from the Fermi level, and states are counted down to −12 eV. A shell may have gaps between its marks, so its centre is a mean and needn't be a level. Weight in a distant band can pull a mark far out, and the centre too.", "The U lowers the filled states of the shell that it acts on and raises the empty ones, so these figures depend on its size.", "Densities of states are of both spins, and are converged to about 5%, except beside narrow peaks and in dips. Those at the Fermi level are averaged over about 0.1 eV, so beside a steep edge they take in its tail.", "The rest of the states lies in shells that aren't named, such as most elements' outer s, or in no orbital, as between the atoms. Most metals' empty p shells aren't projected on, so their neighbours' counts and shares take in part of that weight.", "The empty d shell of Ca is projected on for the shares, and not for the counts.", "The d shell of Ca is wide enough to take in part of the neighbours' states, so its weight at the Fermi level can be too high.", "The remaining notes are on the crystal's structure and ground state.", "r²SCAN+U can choose the wrong magnetic order, or give one to a crystal that really has none."], "caution": "The crystal's structure or ground state is in some doubt; see the notes after the results.", "structure": {"cell": {"a": 9.147, "b": 5.426, "c": 5.166, "beta": 123.7}, "sites": [["Ca", "4e", 0, 0.2399, 0.25], ["Co", "4c", 0.25, 0.25, 0], ["O", "4e", 0, 0.8136, 0.25], ["O", "8f", 0.225, 0.4395, 0.6958]], "relaxed_in": "r²SCAN+U (U = 2.3 eV on Co)", "starting_structure": "a calculated one from the Alexandria database"}, "values": {"filled_shells": {"Co 3d": {"electrons_per_atom": 6.8, "centre_eV": -4.74, "lower_mark_eV": -6.8, "upper_mark_eV": -1.3}, "O 2p": {"electrons_per_atom": 5.1, "centre_eV": -2.52, "lower_mark_eV": -5.6, "upper_mark_eV": -0.6}}, "states_at_the_fermi_level_per_eV_per_atom": 0.12, "mean_states_per_eV_per_atom_in_ranges_from_the_fermi_level": {"−1.5 to 0 eV": 0.85, "−0.3 to 0 eV": 0.32, "0 to 0.3 eV": 0.09, "0 to 1.5 eV": 0.23}, "shares_at_the_fermi_level_percent": {"O 2p": 70, "Co 3d": 25, "Ca 3d": 1, "the rest": 4}, "states_at_the_fermi_level_per_eV_per_atom_of_its_element": {"Ca 3d": 0.008, "Co 3d": 0.15, "O 2p": 0.14}}, "ground_state": {"method": "r²SCAN+U", "program": "our DFT code", "energy_above_hull_meV_per_atom": 115, "magnetic_order": "antiferromagnetic", "kind_of_order_is_decided_in_this_method": false}, "notes_on_the_results": {"notes": ["Within 1.5 eV of the Fermi level the density of states, per eV and atom and averaged over about 0.1 eV, is highest (1.12) at −0.75 eV. It stays above half of that from −2.68 to −0.28 eV, which reaches beyond those 1.5 eV. Within 1.5 eV of the Fermi level it is lowest (0.057) at +0.40 eV.", "The remaining notes are on the crystal's structure and ground state.", "Another structure of this formula, one from Alexandria in space group P-1, lies 14 meV per atom below the crystal.", "The magnetic order is undecided, since the lowest states are too close to rank with confidence.", "In its magnetic order, a distortion shifts atoms by up to 0.06 Å, which is averaged out in the structure that is given.", "The electrons with a U may settle in several states, and this is the lowest that a search found in this cell.", "The crystal comes out as a metal with its U, which suits insulators: a U favours moments, and an order of charges or orbitals that would open a gap can be missed."]}, "run_times": {"this_property": ["Our DFT code, r²SCAN+U single point with density of states, 2 runs (40 atoms, 140 k-points, 756-point k-mesh for the density of states, spin-polarised): 5.2 to 5.3 min each on 16 vCPUs (Intel Xeon).", "Of these, the runs added for the analysis of the shells (methods run: r²SCAN+U) used 83 vCPU-minutes.", "Of these, the runs added for the analysis of the Fermi level (methods run: r²SCAN+U) used 84 vCPU-minutes.", "A calculation may also rest on runs that weren't added for it."]}}